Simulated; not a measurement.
{"material": "amorphous Si₇₉B₁₃Al₈ oxide", "family": "silicate glasses and oxynitrides", "design": {"base": "Si", "second": "Al", "second_percent": 8, "third": "B", "third_percent": 13, "fourth": null, "fourth_percent": 0, "nitrogen": 0}, "nominal_atomic_percent": {"Al": 2.76, "B": 4.49, "O": 65.46, "Si": 27.29}, "method": "One cell of this glass, which learned potentials quenched from the melt and DFT then relaxed. One cell's values scatter about the glass's. Springs kept the hot anions from pairing. So fast a quench leaves more disorder than a real glass has, and the composition may really crystallise or unmix. VASP then calculated the cells in r²SCAN+rVV10 at one k-point, without spin. A cell counts as relaxed if no force is over 0.15 eV/Å. A learned potential proposes how the ions follow a strain or a field, and directions in which it slides are pinned. That can leave one cell's modulus a fifth too high. The moduli are Voigt's averages, an upper bound. Neighbours are counted within 1.32 times the cation's usual distance to its three nearest anions, and their means are over the cations. The mean bond length averages each kind of bond's median. The formation energy is from the elements' crystals and molecules, whose runs had their own cutoff and k-meshes, with no correction. The electrons' responses are plain r²SCAN's. The spectrum is of independent electrons on a finer mesh, with the empty bands raised by HSE06's shift. Tauc's line is fitted where α is 30,000 to 200,000 per cm, and no gap is given where it ends well below the cells' lowest transitions. The index is at 633 nm, from ε∞ in a finite field, with that spectrum's dispersion.", "check_against_measurements": {"summary": "Against measurements on dense films and bulk glasses of oxides and oxynitrides, this method's mean error, and its root-mean-square error in a change, were: density 1% low and 5% (45 cases); Young's modulus 18% low and 21% (29 cases); index 1% high and 3% (34 cases); dielectric constant κ 3% low and 37% (76 cases); Tauc gap 13% low and 23% (31 cases, and 1 with no value). Over amorphous materials of all sorts, they were 1% high and 2% for 50 bond lengths, and 1% high and 13% for 53 coordination numbers. No formation energy or thermal conductivity was compared.", "properties": {"density": {"bar": "met", "least_change_taken_as_resolved": "12%"}, "Young's modulus": {"bar": "missed, with an error in a change of 21% (23% among films), against a bar of 11% and 64% for predicting no change", "least_change_taken_as_resolved": "26%"}, "refractive index": {"bar": "missed, with an error in a change of 4.1% among films, against a bar of 3.5% and 19% for predicting no change", "least_change_taken_as_resolved": "7%"}, "dielectric constant κ": {"bar": "missed, with an error in a change of 37% (45% among films), against a bar of 15% and 90% for predicting no change", "least_change_taken_as_resolved": "57%"}, "Tauc gap": {"bar": "missed, with an error in a change of 23%, against a bar of 9% and 39% for predicting no change", "least_change_taken_as_resolved": "26%"}, "mean bond length": {"bar": "missed, with an error in a change of 2.7% among films, against a bar of 2% and 22% for predicting no change", "least_change_taken_as_resolved": "4%"}, "mean coordination number": {"bar": "missed, with an error in a change of 13% (15% among films), against a bar of 10% and 69% for predicting no change", "least_change_taken_as_resolved": "17%"}}}, "atoms_in_the_cell": {"Al": 3, "B": 5, "O": 66, "Si": 27}, "density_g_per_cm3": 2.061, "youngs_modulus_gpa": 49.261, "mean_coordination": 3.857, "mean_bond_length_angstrom": 1.6, "formation_energy_ev_per_atom": -2.901, "static_dielectric_constant": 3.606, "refractive_index": 1.442, "tauc_gap_ev": 7.805, "bulk_modulus_gpa": 24.25, "shear_modulus_gpa": 21.207, "electronic_dielectric_constant": 2.057, "hse06_gap_between_levels_at_gamma_ev": 6.372, "failures": [], "structure_from_the_learned_potential": {"cubic_cell_side_angstrom": 11.631, "positions_angstrom": {"Al": [[4.162, 9.705, 10.945], [7.883, 3.756, 2.994], [3.364, 9.065, 7.832]], "B": [[6.69, 9.533, 9.907], [1.127, 1.939, 9.67], [6.24, 6.145, 3.214], [9.179, 6.339, 9.487], [8.153, 7.745, 3.103]], "O": [[5.897, 6.316, 9.443], [2.895, 9.155, 9.622], [8.412, 1.568, 5.87], [6.571, 10.576, 9.034], [4.489, 3.884, 1.55], [11.613, 10.508, 1.841], [7.086, 2.24, 2.76], [2.248, 5.37, 8.619], [10.176, 5.984, 0.709], [4.903, 6.196, 2.81], [10.15, 3.61, 11.284], [0.672, 9.228, 11.212], [8.204, 4.238, 6.221], [6.858, 7.383, 3.203], [2.839, 1.813, 4.783], [0.761, 1.487, 6.249], [0.824, 4.606, 10.696], [2.525, 3.921, 6.389], [7.888, 8.873, 9.981], [0.68, 2.046, 10.96], [3.155, 8.812, 0.415], [2.141, 11.031, 5.691], [5.044, 0.729, 1.892], [11.442, 10.166, 6.815], [11.516, 5.691, 2.964], [0.452, 9.562, 4.412], [2.422, 5.289, 2.274], [10.404, 3.034, 6.611], [3.887, 4.127, 4.126], [8.226, 4.282, 1.347], [6.85, 6.377, 7.04], [7.167, 4.217, 8.619], [0.484, 2.568, 8.644], [10.543, 0.699, 7.992], [4.249, 2.301, 11.092], [1.778, 6.946, 10.642], [6.024, 4.248, 11.082], [8.499, 9.055, 3.077], [10.152, 9.928, 9.06], [6.608, 1.18, 0.192], [9.092, 5.884, 8.235], [8.818, 10.751, 6.903], [2.021, 8.735, 6.742], [7.687, 11.364, 2.14], [9.923, 11.097, 3.712], [5.047, 1.083, 8.882], [11.301, 8.008, 1.77], [4.201, 10.57, 7.714], [2.321, 1.27, 9.458], [5.71, 9.081, 10.686], [4.538, 5.336, 7.313], [0.713, 0.479, 3.787], [4.183, 11.422, 11.117], [6.82, 5.003, 3.562], [4.665, 7.92, 7.72], [9.163, 6.815, 2.981], [9.23, 3.368, 4.07], [3.43, 4.87, 10.948], [9.894, 7.376, 9.906], [7.502, 10.982, 4.684], [9.847, 9.416, 0.029], [8.344, 5.533, 10.53], [6.382, 0.249, 6.83], [1.27, 3.767, 4.055], [3.767, 3.293, 8.678], [0.505, 3.592, 1.484]], "Si": [[7.834, 5.15, 7.434], [10.53, 6.66, 2.149], [5.439, 6.571, 7.85], [2.642, 3.411, 4.857], [9.1, 3.013, 5.616], [1.119, 9.777, 5.923], [2.085, 5.452, 10.221], [11.339, 1.95, 7.345], [10.232, 10.768, 7.677], [3.803, 1.883, 9.416], [6.722, 1.004, 1.876], [4.531, 3.92, 11.599], [6.761, 5.056, 9.93], [5.002, 0.878, 0.27], [0.116, 3.449, 11.554], [9.218, 4.782, 0.268], [5.518, 11.357, 8.08], [1.63, 0.792, 5.089], [2.068, 8.491, 10.917], [9.466, 8.968, 10.148], [3.949, 4.914, 2.717], [11.492, 10.767, 3.445], [1.007, 4.58, 2.685], [11.268, 9.313, 0.821], [3.246, 4.483, 7.702], [8.399, 10.627, 3.397], [7.795, 0.092, 6.086]]}}, "structure_relaxed_by_dft": {"cubic_cell_side_angstrom": 11.623, "positions_angstrom": {"Al": [[4.155, 9.694, 10.939], [7.883, 3.763, 3.0], [3.352, 9.067, 7.832]], "B": [[6.684, 9.504, 9.882], [1.134, 1.929, 9.667], [6.235, 6.145, 3.213], [9.185, 6.33, 9.481], [8.149, 7.748, 3.097]], "O": [[5.905, 6.323, 9.443], [2.889, 9.147, 9.617], [8.41, 1.576, 5.848], [6.574, 10.557, 9.014], [4.497, 3.865, 1.55], [11.597, 10.509, 1.831], [7.094, 2.243, 2.764], [2.239, 5.364, 8.627], [10.183, 5.963, 0.702], [4.898, 6.186, 2.798], [10.131, 3.591, 11.27], [0.66, 9.23, 11.195], [8.192, 4.239, 6.209], [6.85, 7.388, 3.206], [2.851, 1.805, 4.791], [0.747, 1.495, 6.231], [0.824, 4.589, 10.713], [2.528, 3.915, 6.395], [7.881, 8.833, 9.947], [0.674, 2.029, 10.955], [3.14, 8.825, 0.422], [2.134, 11.024, 5.698], [5.044, 0.741, 1.889], [11.428, 10.165, 6.805], [11.517, 5.693, 2.96], [0.445, 9.563, 4.402], [2.418, 5.254, 2.26], [10.391, 3.041, 6.62], [3.885, 4.122, 4.126], [8.207, 4.293, 1.349], [6.836, 6.38, 7.03], [7.157, 4.219, 8.609], [0.51, 2.573, 8.635], [10.559, 0.702, 8.006], [4.249, 2.293, 11.085], [1.779, 6.94, 10.662], [6.021, 4.239, 11.066], [8.504, 9.058, 3.076], [10.136, 9.915, 9.048], [6.609, 1.2, 0.185], [9.081, 5.884, 8.228], [8.816, 10.769, 6.899], [2.012, 8.726, 6.743], [7.685, 11.36, 2.127], [9.919, 11.107, 3.707], [5.061, 1.085, 8.882], [11.292, 8.006, 1.753], [4.192, 10.573, 7.72], [2.326, 1.25, 9.458], [5.7, 9.065, 10.667], [4.535, 5.329, 7.331], [0.727, 0.485, 3.776], [4.2, 11.41, 11.106], [6.815, 5.002, 3.569], [4.649, 7.92, 7.73], [9.156, 6.816, 2.956], [9.242, 3.386, 4.062], [3.427, 4.86, 10.943], [9.902, 7.362, 9.911], [7.5, 10.978, 4.675], [9.823, 9.413, 0.024], [8.347, 5.523, 10.525], [6.375, 0.253, 6.815], [1.269, 3.758, 4.065], [3.758, 3.287, 8.69], [0.478, 3.568, 1.5]], "Si": [[7.826, 5.154, 7.421], [10.53, 6.654, 2.137], [5.433, 6.575, 7.851], [2.645, 3.406, 4.864], [9.102, 3.024, 5.609], [1.111, 9.767, 5.918], [2.075, 5.446, 10.231], [11.338, 1.961, 7.349], [10.228, 10.771, 7.678], [3.804, 1.869, 9.41], [6.724, 1.016, 1.873], [4.531, 3.914, 11.59], [6.764, 5.057, 9.925], [5.004, 0.885, 0.266], [0.104, 3.427, 11.557], [9.209, 4.769, 0.267], [5.521, 11.352, 8.072], [1.632, 0.793, 5.09], [2.058, 8.49, 10.915], [9.456, 8.948, 10.134], [3.947, 4.898, 2.711], [11.487, 10.772, 3.435], [0.999, 4.561, 2.689], [11.247, 9.315, 0.811], [3.24, 4.477, 7.713], [8.397, 10.627, 3.388], [7.791, 0.106, 6.074]]}}, "run_times": ["melt and quench on the learned potential PET-MAD-S 1.6 (with VASP's single points, to correct its pressure), 6 runs (99 to 101 atoms): 3,811 to 7,491 s each on 4 vCPUs (AMD EPYC, Intel Xeon).", "r²SCAN+rVV10 relaxation in VASP, 6 runs (99 to 101 atoms): 210 to 999 s each on 16 vCPUs (AMD EPYC, Intel Xeon).", "r²SCAN response to a field in VASP, 4 runs (99 to 101 atoms): 1,143 to 1,663 s each on 16 vCPUs (AMD EPYC).", "r²SCAN response to a field in VASP (again, by damped steps, as the Born charges had missed their sum rule), 3 runs (99 to 101 atoms): 1,218 to 2,412 s each on 16 vCPUs (AMD EPYC, Intel Xeon).", "r²SCAN+rVV10 force constants in VASP, 4 runs (99 to 101 atoms): 699 to 860 s each on 16 vCPUs (AMD EPYC, Intel Xeon).", "r²SCAN+rVV10 elastic constants in VASP, 6 runs (99 to 101 atoms): 517 to 1,302 s each on 16 vCPUs (AMD EPYC, Intel Xeon).", "HSE06 levels in VASP, 4 runs (99 to 101 atoms): 117 to 181 s each on 16 vCPUs (AMD EPYC, Intel Xeon).", "r²SCAN optical spectrum in VASP, 4 runs (99 to 101 atoms): 416 to 718 s each on 16 vCPUs (AMD EPYC, Intel Xeon)."]}